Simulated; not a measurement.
{"formula": "Ba2SrBi2", "space_group": "Cmc2_1", "property": "Seebeck coefficient against doping and temperature", "of": {"carriers": "electrons"}, "method": {"name": "Boltzmann equation at a constant relaxation time, on HSE06's bands with spin–orbit coupling, as our own script fitted them to its levels and r²SCAN's", "program": "The DFT code and BoltzTraP2 26.3.1", "known_error": "In our tests on 16 doped crystals with gaps under 1 eV in r²SCAN, it missed 66 measured coefficients by 20 μV/K in the median, and nine in ten by under 70. Our checks add no k-points between the lines that a note describes, so a value can occasionally be off by several times what they show, above all where many bands cross near an edge, as in a supercell."}, "notes": ["Each mass is that of one parabolic band with as many electrons and the same conductivity or Seebeck coefficient. Those are of the electrons alone, and count the undoped crystal's own among them.", "The values without an axis are for grains of all orientations side by side.", "While one sign of carrier conducts, the coefficient depends on how the relaxation time changes with energy, and not on its length. The second set of values has scattering in proportion to the density of states, which in doped crystals missed measurements by more, nearly always falling short, and sometimes had the wrong sign.", "The highest power factor is sought among the dopings of 10¹⁷ to 10²¹ per cm³ that give the coefficient the carriers' own sign, and leave the Fermi level within 0.5 eV of the gap.", "Doping only moves the Fermi level in the static crystal's bands, which is crude at 10²¹ per cm³. Phonon drag and polarons are left out, and whether the crystal can be so doped or so heated isn't calculated.", "The remaining notes are on the crystal's structure and ground state.", "Without spin–orbit coupling, the gap in r²SCAN+rVV10 of a compound of Pb, Bi or Po can be far wider than the real one, as it is in PbTe and Bi₂Te₃.", "With spin–orbit coupling a gap in r²SCAN+rVV10 is usually too narrow, so it needn't be nearer the real one than the gap without."], "caution": "Some of these results are doubtful; see the notes after them.", "structure": {"cell": {"a": 5.279, "b": 19.91, "c": 8.606}, "sites": [["Ba", "4a", 0, 0.0363, 0], ["Ba", "4a", 0, 0.2001, 0.3322], ["Sr", "4a", 0, 0.4014, 0.1591], ["Bi", "4a", 0, 0.1819, 0.7616], ["Bi", "4a", 0, 0.4365, 0.7822]], "relaxed_in": "r²SCAN+rVV10", "starting_structure": "a calculated one from the Alexandria database"}, "values": {"net_doping_per_cm3": [1e+18, 1e+19, 1e+20, 1e+21], "seebeck_coefficient_microvolt_per_K": {"300 K": [-377, -193, -60, -27], "600 K": [-478, -284, -117, -48], "900 K": [-508, -345, -168, -68]}, "seebeck_coefficient_with_scattering_by_density_of_states_microvolt_per_K": {"300 K": [-321, -140, -21, 40], "600 K": [-411, -219, -55, 45], "900 K": [-451, -270, -91, 35]}, "seebeck_coefficient_by_axis_microvolt_per_K": {"a": {"300 K": [-375, -190, -63, -20], "600 K": [-476, -283, -120, -35], "900 K": [-509, -344, -166, -50]}, "b": {"300 K": [-387, -203, -48, null], "600 K": [-477, -281, -100, null], "900 K": [-513, -333, -151, null]}, "c": {"300 K": [-376, -194, -63, -46], "600 K": [-482, -289, -124, -78], "900 K": [-501, -358, -186, -101]}}, "conductivity_over_relaxation_time_1e18_per_ohm_m_s": {"300 K": [0.083, 0.82, 7.5, 34], "600 K": [0.077, 0.76, 6.7, 32], "900 K": [0.072, 0.65, 5.8, 29]}, "conductivity_over_relaxation_time_by_axis_1e18_per_ohm_m_s": {"a": {"300 K": [0.15, 1.5, 13, 59], "600 K": [0.14, 1.4, 12, 55], "900 K": [0.13, 1.2, 10, 48]}, "b": {"300 K": [0.045, 0.45, 4.6, null], "600 K": [0.044, 0.43, 3.7, null], "900 K": [0.039, 0.36, 3.0, null]}, "c": {"300 K": [0.051, 0.5, 4.8, 31], "600 K": [0.048, 0.47, 4.3, 29], "900 K": [0.047, 0.42, 3.9, 26]}}, "undoped_seebeck_coefficient_microvolt_per_K": {"600 K": -343, "900 K": -313}, "undoped_seebeck_coefficient_with_scattering_by_density_of_states_microvolt_per_K": {"600 K": -584, "900 K": -440}, "undoped_seebeck_coefficient_by_axis_microvolt_per_K": {"a": {"600 K": -421, "900 K": -335}, "b": {"600 K": -667, "900 K": -486}, "c": {"600 K": -12, "900 K": -161}}, "undoped_conductivity_over_relaxation_time_1e18_per_ohm_m_s": {"600 K": 0.00073, "900 K": 0.023}, "undoped_conductivity_over_relaxation_time_by_axis_1e18_per_ohm_m_s": {"a": {"600 K": 0.0012, "900 K": 0.041}, "b": {"600 K": 0.00033, "900 K": 0.011}, "c": {"600 K": 0.00061, "900 K": 0.018}}, "undoped_carriers_of_each_sign_per_cm3": {"600 K": 6600000000000000.0, "900 K": 2.7e+17}, "fermi_level_above_the_conduction_band_bottom_eV": {"300 K": [-0.05, 0.03, 0.17, 0.49], "600 K": [-0.15, -0.03, 0.15, 0.46], "900 K": [-0.29, -0.11, 0.11, 0.43]}, "conductivity_mass_in_electron_masses": {"300 K": [0.34, 0.35, 0.37, 0.82], "600 K": [0.37, 0.37, 0.42, 0.88], "900 K": [0.43, 0.43, 0.49, 0.98]}, "seebeck_mass_in_electron_masses": {"300 K": [0.4, 0.42, 0.44, 0.89], "600 K": [0.44, 0.45, 0.47, 0.81], "900 K": [0.48, 0.49, 0.52, 0.77]}, "highest_power_factor_over_relaxation_time_1e10_W_per_m_K2_s": {"300 K": 3.7, "600 K": 9.5, "900 K": 17}, "doping_at_that_power_factor_per_cm3": {"300 K": 4e+19, "600 K": 6e+19, "900 K": 2e+20}, "seebeck_coefficient_at_that_power_factor_microvolt_per_K": {"300 K": -109, "600 K": -146, "900 K": -138}, "gap_of_these_bands_eV": 0.88}, "ground_state": {"method": "r²SCAN+rVV10", "program": "dft", "energy_above_hull_meV_per_atom": 34, "magnetic_order": "none"}, "notes_on_the_results": {"notes": ["The bands are r²SCAN's, corrected by a fit to HSE06's own levels at 48 k-points. Near the edges the fit misses a point that is left out of it by about 12 meV, on average.", "The bands have a gap of 0.88 eV, against a gap of 0.76 eV in r²SCAN with spin–orbit coupling. HSE06 was made self-consistent on a thin k-mesh, which can widen a narrow gap by about 0.05 eV.", "Within 0.3 eV of their bottom, the conduction bands have minima at the zone-boundary point k = (0, 1, 0) (one valley) and at Γ (one valley, 0.09 eV higher). Here k is in the reciprocal axes of the conventional cell. Valleys with a barrier of under 15 meV between them count as one. Where two bands cross, the interpolation can make the crossing look like a valley.", "The sums count the calculated bands' states within 1.2 eV of the band edges, with BoltzTraP2's limit on the Fermi function's argument (fd._FD_XMAX) set to 60. For the second set, our script finds the mean squared velocity at each energy in bins of 0.005 meV, on up to eight randomly shifted k-meshes.", "BoltzTraP2 interpolated the bands from 189 k-points that symmetry leaves distinct, and misses further points near the edges by about 4 meV. The crystal's lattice planes lie up to 10.0 Å apart, so each k-point near a band edge was put on a line of 16 across the zone, at right angles to those planes. As a check, the sums were repeated with lines of half as many, and with a Fourier series that is smoother from one line to the next, each time with other random shifts. That changes the given tables of Seebeck coefficients and conductivities by 5% or less, with a coefficient's size taken as at least 86 μV/K and at most 500. Any that it changes by over 5%, or doesn't give, is null, as is an axis's coefficient wherever its conductivity is. So is any mass or power factor that rests on one, or itself changes by over 10%, or whose best doping isn't settled.", "The undoped crystal's own electrons and holes change the coefficient by 10 μV/K or more up to 10¹⁸ per cm³ at 900 K, and the second set's often at heavier doping and lower temperature too. Those values hang on the gap, and on giving electrons and holes the same relaxation time.", "The undoped values hang on the gap, and the coefficient above all on the assumption that electrons and holes have the same relaxation time. At 600 K they hold only for a perfect crystal, since a real one's defects can outnumber so few carriers. At 300 K so few carriers cross the gap that they aren't given."]}, "run_times": {"this_property": ["r²SCAN single point, 2 runs (10 atoms): 18 s (24 k-points) and 30 s (120 k-points) on 4 vCPUs (AMD EPYC).", "r²SCAN single point with band energies (10 atoms, 24 k-points, bands at 49 k-points): 18 s on 16 vCPUs (AMD EPYC).", "r²SCAN single point with band energies (10 atoms, 24 k-points, bands at 8 k-points): 13 s on 4 vCPUs (AMD EPYC).", "r²SCAN+SOC single point with band energies, 5 runs (10 atoms, 24 k-points): from 13 s (bands at 6 k-points) to 56 s (bands at 45 k-points) on 16 vCPUs (AMD EPYC), summing to 2.4 min.", "Gaussian-process model of a hybrid's correction to the bands, 4 runs: 1 to 3 s each on 4 vCPUs (Intel Xeon), summing to 8 s.", "HSE06+SOC single point with band energies, 3 runs (10 atoms, 10 k-points, light settings): from 3.1 min (bands at 12 k-points) to 4.8 min (bands at 18 k-points) on 16 vCPUs (AMD EPYC), summing to 11 min.", "r²SCAN+SOC single point with band energies, 2 runs (10 atoms, 24 k-points, bands at 66 k-points): 1.8 to 1.9 min each on 16 vCPUs (Intel Xeon).", "BoltzTraP2, band interpolation and Boltzmann transport, 3 runs (10 atoms, 22 bands): from 13 s (110 irreducible k-points) to 15 s (189 irreducible k-points) on 4 vCPUs (Intel Xeon), summing to 42 s.", "BoltzTraP2, band interpolation and search for valleys (10 atoms, 22 bands, 63 irreducible k-points): 3 s on 4 vCPUs (Intel Xeon).", "Together these used 4.9 vCPU-hours."]}}